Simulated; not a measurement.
{"formula": "Na2Cu(AsO4)(CO3)", "space_group": "P2_1/m", "property": "effective masses", "method": {"name": "r²SCAN without spin–orbit coupling or phonons, as the bare bands' conductivity masses, averaged over each edge's carriers at 300 K", "program": "The DFT code and BoltzTraP2 26.3.1"}, "notes": ["A carrier's mass is the harmonic mean over directions.", "The distance to the next band is the least at one k-point, among the states within 0.1 eV of the edge.", "The moments are held in their order, which a real crystal may have lost at 300 K. Another order, even of nearly the same energy, can halve or double a heavy mass.", "Values are capped at 50 mₑ. A heavier mass is only rough, and the interpolation's noise can make it far too light.", "The remaining notes are on the crystal's structure and ground state.", "r²SCAN can choose the wrong magnetic order, or give one to a crystal that really has none."], "caution": "Some of these results are doubtful; see the notes after them.", "values": {"electron_mass_mₑ": 17, "electron_masses_by_direction_mₑ": {"along b": 9.5, "at 3° from a": 17, "at 3° from the normal to the ab plane": "over 50"}, "electron_density_of_states_mass_mₑ": 12, "effective_density_of_conduction_states_at_300_K_per_cm3": 1e+21, "distance_to_the_next_conduction_band_of_its_spin_eV": 0.0, "hole_mass_mₑ": "over 50", "hole_masses_by_direction_mₑ": {"at 14° from [101]": 44, "at 16° from [10−1]": "over 50", "along b": "over 50"}, "hole_density_of_states_mass_mₑ": 22, "effective_density_of_valence_states_at_300_K_per_cm3": 2.6e+21, "distance_to_the_next_valence_band_of_its_spin_eV": 0.0}, "structure": {"cell": {"a": 5.198, "b": 6.554, "c": 8.989, "beta": 91.4}, "sites": [["Na", "4f", 0.2348, 0.0063, 0.2675], ["Cu", "2e", 0.2118, 0.25, 0.8474], ["C", "2e", 0.2797, 0.25, 0.5773], ["As", "2e", 0.7085, 0.25, 0.0751], ["O", "2e", 0.0539, 0.25, 0.6348], ["O", "2e", 0.3156, 0.25, 0.4411], ["O", "2e", 0.3817, 0.25, 0.0495], ["O", "2e", 0.4663, 0.25, 0.6762], ["O", "2e", 0.8438, 0.25, 0.9071], ["O", "4f", 0.2005, 0.5479, 0.8199]], "relaxed_in": "r²SCAN", "starting_structure": "a calculated one from the Materials Project"}, "ground_state": {"method": "r²SCAN", "program": "dft", "energy_above_hull_meV_per_atom": 5, "magnetic_order": "antiferromagnetic"}, "notes_on_the_results": {"notes": ["Electrons: 9.48 mₑ along b, 16.7 at 3° from a and 93 at 3° from the normal to the ab plane, with a harmonic mean of 17.0. Their density-of-states mass, with all bands and valleys, is 11.7 mₑ. At the edge's own wavevector, the next band of its spin lies 0.08 eV higher. Among the states within 0.1 eV of the edge, that vertical distance falls to zero.", "Holes: 44.3 mₑ at 14° from [101], 100 at 16° from [10−1] and 130 along b, with a harmonic mean of 75. Their density-of-states mass, with all bands and valleys, is 22.3 mₑ. At the edge's own wavevector, the next band of its spin lies 0.04 eV lower. Among the states within 0.1 eV of the edge, that vertical distance falls to zero.", "The gap of these bands, 1.35 eV, is well under HSE06's, 2.45, but HSE06 can overstate the gaps of such compounds, so either may be the nearer.", "The magnetic cell is twice as large as the crystal's primitive cell. That folds the bands, so the next band can be the same one, brought from another wavevector.", "The remaining notes are on the crystal's structure and ground state.", "Without a U, the gap in r²SCAN of a compound with moments on an open d shell can be several times too narrow."], "on_the_method": {"known_error": "We have no test on magnets or on bands as narrow as its electrons' and holes', whose masses depend strongly on the functional, and whose real carriers often hop as small polarons."}}, "run_times": {"this_property": ["r²SCAN single point with band energies, 9 runs (48 atoms, 60 k-points, spin-polarised): from 74 s (bands at 2 k-points) to 7.5 min (bands at 262 k-points) on 16 vCPUs (Intel Xeon), summing to 35 min.", "BoltzTraP2, band interpolation and Boltzmann transport (48 atoms, 24 bands, 575 irreducible k-points): 8 s on 4 vCPUs (Intel Xeon).", "Together these used 9.4 vCPU-hours."]}}